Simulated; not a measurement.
{"formula": "Bi2O2Te", "space_group": "I4/mmm", "property": "band gap under pressure", "method": {"name": "r²SCAN, from cells of slightly less and more volume with the shape and atoms relaxed, at 0 K", "program": "dft", "known_error": "In our tests of r²SCAN on nine mostly stiff crystals without moments, the gap's dE/d ln V was on average 1.0 eV from the measured one and its dE/dP 7 meV per GPa, though a soft crystal's error per GPa can be many times that."}, "notes": ["The remaining notes are on the crystal's structure and ground state.", "Without spin–orbit coupling, the gap in r²SCAN of a compound of Pb, Bi or Po can be far wider than the real one, as it is in PbTe and Bi₂Te₃.", "With spin–orbit coupling a gap in r²SCAN is usually too narrow, so it needn't be nearer the real one than the gap without."], "caution": "Some of these results are doubtful; see the notes after them.", "values": {"gap_slope_with_pressure_meV_per_GPa": 35.8, "gap_slope_with_log_volume_eV": -2.77, "least_direct_gap_slope_with_log_volume_eV": -3.94, "hydrostatic_bulk_modulus_GPa": 77.6}, "structure": {"cell": {"a": 3.989, "c": 12.79}, "sites": [["Bi", "4e", 0, 0, 0.3458], ["O", "4d", 0, 0.5, 0.25], ["Te", "2a", 0, 0, 0]], "relaxed_in": "r²SCAN", "starting_structure": "a calculated one from the Materials Project"}, "ground_state": {"method": "r²SCAN", "program": "dft", "energy_above_hull_meV_per_atom": 0, "band_gap_eV": 0.13, "band_gap_with_spin_orbit_eV": 0.0, "magnetic_order": "none"}, "notes_on_the_results": {"notes": ["With 1% less and more volume (steps of 0.01 in ln V), and the shape and atoms relaxed, the pressure changes by +0.79 and −0.76 GPa, which is a bulk modulus of 77.6 GPa. Each 1% of volume changes a by 0.24% and c by 0.52%.", "The r²SCAN gap changes by +28 meV when squeezed and by −28 meV when stretched, so dE/d ln V is −2.77 eV and dE/dP is 35.8 meV per GPa.", "The least direct gap changes by +39 meV when squeezed and by −40 meV when stretched, so its dE/d ln V is −3.94 eV and its dE/dP is 50.8 meV per GPa.", "Spin–orbit coupling closes the gap in r²SCAN, so these values, which leave it out, may be far off."]}, "run_times": {"this_property": ["r²SCAN relaxation in a fixed cell, 5 runs (5 atoms, 400 k-points): from 9 s (1 step) to 27 s (3 steps) on 4 vCPUs, summing to 90 s.", "r²SCAN single point with band energies, 3 runs (5 atoms, 243 k-points, bands at 129 k-points): 8 to 13 s each on 4 vCPUs, summing to 31 s.", "Together these used 8.1 vCPU-minutes."]}}